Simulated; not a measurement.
{"formula": "LaPtSnH2", "space_group": "P6_3/mmc", "property": "optical response and colour of a metal", "method": {"name": "r²SCAN", "program": "dft", "known_error": "In our tests on 21 metals, its reflectance near 633 nm missed the measured one by 4 percentage points in the median, but by 19 to 28 in copper, TiN and AuAl₂, and in an earlier test by 38 in VN."}, "notes": ["The spectrum is that of independent particles, without local fields or spin–orbit coupling. The free electrons' damping isn't calculated, but taken as 0.1 eV. The transitions between bands are smeared by 0.1 eV, and their lifetimes, which would smooth peaks and dips, are left out.", "A reflectance is a flat surface's at normal incidence, and the colour is that of its mirror reflection in daylight. They and ε are means over polarisations. The film is free-standing and has that mean ε, and the sunlight is AM1.5G. The sphere is far smaller than the wavelength, and a value for a range is a mean over photon energy. The dip is the lowest clear local minimum from 390 to 750 nm, and its place is only rough.", "r²SCAN misplaces the f levels of La, so the transitions from or to them are unreliable.", "The lowest plasmon is taken as the first energy at which ε₁ rises through zero with an ε₂ under 2, or under 5 if that zero is sharp. The strongest peak of energy loss can lie far higher. Over 8 eV ε₁ often grazes zero, so the plasmon can be many eV wide, and another zero could have counted. Its energy hasn't been tested against measurement."], "structure": {"cell": {"a": 4.63, "c": 8.651}, "sites": [["La", "2a", 0, 0, 0], ["Pt", "2c", "1/3", "2/3", 0.25], ["Sn", "2d", "1/3", "2/3", 0.75], ["H", "4f", "1/3", "2/3", 0.054]], "relaxed_in": "r²SCAN", "starting_structure": "a calculated one, made by putting other elements into a structure from the Materials Project or the Crystallography Open Database and relaxing it with the learned potential PET-OMat"}, "values": {"unscreened_plasma_energy_of_free_electrons_eV": 4.22, "least_unscreened_plasma_energy_over_polarisations_eV": 3.45, "polarisation_of_plasmon_and_onset": "along c", "lowest_plasmon_eV": 13.74, "interband_onset_eV": null, "reflectance_percent": {"450 nm": 39, "550 nm": 44, "633 nm": 35, "650 nm": 35}, "permittivity_at_633_nm": {"ε1": 6.0, "ε2": 8.7}, "dip_in_reflectance": {"wavelength_nm": 710, "reflectance_percent": 34}, "interband_ε2": {"0.5 eV": 25, "0.75 eV": 23, "1 eV": 24, "1.25 eV": 18, "1.5 eV": 7.1, "2 eV": 9.1, "3 eV": 10, "5 eV": 6.5}, "colour_CIELAB": {"L*": 70, "a*": -5, "b*": 3, "C*": 6}, "sunlight_absorbed_by_an_opaque_piece_percent": 51, "daylight_through_a_10_nm_film_percent": 36, "width_of_hyperbolic_range_eV": 0.0, "absorption_of_a_small_sphere_in_water_um2_per_um3": {"400 to 700 nm": 17, "700 to 1350 nm": 11}, "mean_interband_ε2_from_800_to_2500_nm": 20}, "ground_state": {"method": "r²SCAN", "program": "dft", "energy_above_hull_meV_per_atom": 0, "magnetic_order": "none"}, "notes_on_the_results": {"notes": ["The free electrons' plasma energy is 4.22 eV (3.5 across c and 5.4 along c). The plasmon is given for light polarised along c, where the crystal conducts best. That polarisation's ε₁ first rises through zero at 1.86 eV, but with an ε₂ of 9.0 that is too damped to count as a plasmon. The lowest zero that is sharp, or has little loss, is the plasmon at 13.74 eV.", "Up to 8 eV, the mean ε₂ of the transitions between bands has local peaks of 12 at 2.3 eV and 8.2 at 5.4 eV. For light polarised along c, the ε₂ of the transitions between bands is already over 1 at 0.3 eV, the lowest energy that is looked at, so no onset is given. A clear window, in which it stays under 1 just above the plasmon, is looked for only where the plasmon lies under 5 eV.", "At 633 nm, depending on the polarisation, it reflects 34% across c and 39% along c, a contrast of 5 points.", "Between 0.5 and 5 eV, a small sphere of it in water absorbs with its most prominent peak at 1.56 eV, where its cross-section for each volume is 19 μm² per μm³ and ε is 0.37 + 6.6i for the polarisation that absorbs most. By 5 eV that cross-section has risen further, to 54. The sphere's plasmon needs ε₁ near −3.5 and a small ε₂.", "From 4.43 eV to 4.96 eV, ε₁ is negative for one polarisation and positive for another, and that is the widest of several such stretches. But to count as hyperbolic it has to be larger in size than ε₂ in both, and no such range is 0.05 eV wide. Within that stretch it comes nearest at 4.60 eV, where ε is −1.1 + 7.6i across c and 0.88 + 5.7i along c."]}, "run_times": {"this_property": ["r²SCAN single point with independent-particle optics (10 atoms, 500 k-points, 129 bands, k·p interpolation between the k-points): 80 s on 4 vCPUs (Intel Xeon)."]}}